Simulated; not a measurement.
{"formula": "CaMg2P2", "space_group": "P-3m1", "property": "Seebeck coefficient against doping and temperature", "of": {"carriers": "electrons"}, "method": {"name": "Boltzmann equation at a constant relaxation time, on r²SCAN's bands with spin–orbit coupling", "program": "The DFT code and BoltzTraP2 26.3.1", "known_error": "In our only tests with gaps over 1 eV in r²SCAN, on three oxides and TiCoSb, whose gaps reach 2.2 eV, it fell short of all 14 measured coefficients, typically by a third."}, "notes": ["Each mass is that of one parabolic band with as many electrons and the same conductivity or Seebeck coefficient.", "The values without an axis are for grains of all orientations side by side.", "While one sign of carrier conducts, the coefficient depends on how the relaxation time changes with energy, and not on its length. The second set of values has scattering in proportion to the density of states, which in doped crystals missed measurements by more, nearly always falling short, and sometimes had the wrong sign.", "The highest power factor is sought among the dopings of 10¹⁷ to 10²¹ per cm³ that give the coefficient the carriers' own sign, and leave the Fermi level within 0.5 eV of the gap.", "Doping only moves the Fermi level in the static crystal's bands, which is crude at 10²¹ per cm³. Phonon drag and polarons are left out, and whether the crystal can be so doped or so heated isn't calculated.", "The remaining notes are on the crystal's structure and ground state.", "The gap in r²SCAN is typically 20 to 30% too narrow, by our tests."], "structure": {"cell": {"a": 4.231, "c": 6.948}, "sites": [["Ca", "1a", 0, 0, 0], ["Mg", "2d", "1/3", "2/3", 0.3651], ["P", "2d", "1/3", "2/3", 0.7463]], "relaxed_in": "r²SCAN", "starting_structure": "a calculated one, made by putting other elements into a structure from the Materials Project or the Crystallography Open Database and relaxing it with the learned potential PET-OMat"}, "values": {"net_doping_per_cm3": [1e+18, 1e+19, 1e+20, 1e+21], "seebeck_coefficient_microvolt_per_K": {"300 K": [-553, -356, -169, -43], "600 K": [-638, -440, -246, -82], "900 K": [-686, -488, -292, -114]}, "seebeck_coefficient_with_scattering_by_density_of_states_microvolt_per_K": {"300 K": [-510, -314, -135, -29], "600 K": [-599, -401, -210, -58], "900 K": [-648, -450, -255, -85]}, "seebeck_coefficient_by_axis_microvolt_per_K": {"a": {"300 K": [-552, -355, -168, -42], "600 K": [-636, -438, -244, -81], "900 K": [-685, -486, -290, -113]}, "c": {"300 K": [-566, -369, -185, -56], "600 K": [-662, -464, -270, -94], "900 K": [-707, -509, -311, -117]}}, "conductivity_over_relaxation_time_1e18_per_ohm_m_s": {"300 K": [0.065, 0.65, 6.4, 60], "600 K": [0.063, 0.63, 6.3, 59], "900 K": [0.061, 0.61, 6.1, 58]}, "conductivity_over_relaxation_time_by_axis_1e18_per_ohm_m_s": {"a": {"300 K": [0.092, 0.91, 9.0, 82], "600 K": [0.088, 0.88, 8.7, 80], "900 K": [0.084, 0.84, 8.4, 78]}, "c": {"300 K": [0.013, 0.13, 1.3, 18], "600 K": [0.014, 0.14, 1.5, 18], "900 K": [0.016, 0.16, 1.6, 17]}}, "undoped_seebeck_coefficient_microvolt_per_K": {"900 K": -331}, "undoped_seebeck_coefficient_with_scattering_by_density_of_states_microvolt_per_K": {"900 K": 28}, "undoped_seebeck_coefficient_by_axis_microvolt_per_K": {"a": {"900 K": -647}, "c": {"900 K": 639}}, "undoped_conductivity_over_relaxation_time_1e18_per_ohm_m_s": {"900 K": 0.0002}, "undoped_conductivity_over_relaxation_time_by_axis_1e18_per_ohm_m_s": {"a": {"900 K": 0.00023}, "c": {"900 K": 0.00015}}, "undoped_carriers_of_each_sign_per_cm3": {"900 K": 2100000000000000.0}, "fermi_level_above_the_conduction_band_bottom_eV": {"300 K": [-0.1, -0.04, 0.03, 0.23], "600 K": [-0.26, -0.14, -0.01, 0.22], "900 K": [-0.43, -0.25, -0.06, 0.2]}, "conductivity_mass_in_electron_masses": {"300 K": [0.43, 0.43, 0.44, 0.47], "600 K": [0.45, 0.45, 0.45, 0.47], "900 K": [0.46, 0.46, 0.46, 0.49]}, "seebeck_mass_in_electron_masses": {"300 K": [1.6, 1.6, 1.6, 1.4], "600 K": [1.5, 1.5, 1.5, 1.4], "900 K": [1.5, 1.5, 1.5, 1.4]}, "highest_power_factor_over_relaxation_time_1e10_W_per_m_K2_s": {"300 K": 19, "600 K": 48, "900 K": 79}, "doping_at_that_power_factor_per_cm3": {"300 K": 2e+20, "600 K": 4e+20, "900 K": 6e+20}, "seebeck_coefficient_at_that_power_factor_microvolt_per_K": {"300 K": -139, "600 K": -145, "900 K": -154}, "gap_of_these_bands_eV": 1.76}, "ground_state": {"method": "r²SCAN", "program": "dft", "energy_above_hull_meV_per_atom": 0, "magnetic_order": "none"}, "notes_on_the_results": {"notes": ["The bands have a gap of 1.76 eV, against a gap of 1.76 eV without spin–orbit coupling.", "Within 0.3 eV of their bottom, the conduction bands have minima at M (3 valleys). Valleys with a barrier of under 15 meV between them count as one. Where two bands cross, the interpolation can make the crossing look like a valley.", "The sums count the calculated bands' states within 1.2 eV of the band edges, with BoltzTraP2's limit on the Fermi function's argument (fd._FD_XMAX) set to 60. For the second set, our script finds the mean squared velocity at each energy in bins of 0.005 meV, on up to eight randomly shifted k-meshes.", "BoltzTraP2 interpolated the bands from 288 k-points that symmetry leaves distinct, and misses further points near the edges by about 1 meV. As a check, the sums were repeated with those further points in the interpolation, with other random shifts. That changes the given tables of Seebeck coefficients and conductivities by 2% or less, with a coefficient's size taken as at least 86 μV/K and at most 500.", "The undoped values hang on the gap, and the coefficient above all on the assumption that electrons and holes have the same relaxation time. At 900 K the two sets disagree even in its sign, so the bands alone don't settle it. At 900 K they hold only for a perfect crystal, since a real one's defects can outnumber so few carriers. At 300 and 600 K so few carriers cross the gap that they aren't given."]}, "run_times": {"this_property": ["r²SCAN+SOC single point with band energies, 3 runs (5 atoms, 144 k-points): from 9 s (bands at 56 k-points) to 14 s (bands at 123 k-points) on 16 vCPUs (Intel Xeon), summing to 34 s.", "BoltzTraP2, band interpolation and Boltzmann transport, 2 runs (5 atoms, 7 bands): 10 s (288 irreducible k-points) and 15 s (328 irreducible k-points) on 4 vCPUs (AMD EPYC).", "BoltzTraP2, band interpolation and search for valleys (5 atoms, 7 bands, 288 irreducible k-points): 7 s on 4 vCPUs (AMD EPYC).", "Together these used 11 vCPU-minutes."]}}